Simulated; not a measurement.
{"formula": "MgW4O12", "space_group": "P1", "property": "magnetic ground state among collinear orders", "method": {"name": "r²SCAN+U (U = 3 eV on W)", "program": "dft", "known_error": "On oxides and halides with a U in our tests, it told rightly whether a magnet has a net moment or is an antiferromagnet in 158 of 184, missed measured ordered moments by 0.3 μB on average, and gave an order to 10 of 11 that really have none. Its competing phases and elements may have used one too. Put on one zero, their energies agreed within 0.13 meV per atom in nine of ten, but about one magnetic run in fifty ended in another state."}, "notes": ["The moments are spins alone, and a site's is that within a sphere whose radius is about 0.4 of its atom's shortest bond. That holds only a third to three quarters of a 4d or 5d ion's spin.", "A label such as W1 counts that element's sites, in the structure's order.", "The values with spin–orbit coupling rest on a further run, with no atom moved and the spins started along c. All the others leave it out.", "The gap in r²SCAN+U may be too narrow, but a U on Mo or W can also open a gap in a crystal that is really a metal.", "The magnetic orders were compared without spin–orbit coupling, which is strong on W, and can change which is lowest.", "A U can give moments to a compound with one d electron that really has none, as it does the metal SrVO₃, and VO₂, whose ions really pair."], "caution": "Some of these results are doubtful; see the notes after them.", "structure": {"cell": {"a": 5.142, "b": 5.41, "c": 7.443, "alpha": 89.39, "beta": 89.9, "gamma": 90.19}, "sites": [["Mg", "1a", 0.004, -0.0034, 0.0026], ["W", "1a", 0.4913, 0.0405, 0.2688], ["W", "1a", 0.493, 0.0793, 0.757], ["W", "1a", 0.9778, 0.5308, 0.2635], ["W", "1a", 0.9873, 0.564, 0.7566], ["O", "1a", 0.0806, 0.5418, 0.5009], ["O", "1a", 0.1682, 0.2583, 0.1956], ["O", "1a", 0.1739, 0.2553, 0.8222], ["O", "1a", 0.2584, 0.7931, 0.2077], ["O", "1a", 0.2538, 0.7898, 0.8106], ["O", "1a", 0.3926, 0.0664, 0.5051], ["O", "1a", 0.6092, 0.0827, 0.0199], ["O", "1a", 0.6774, 0.3627, 0.3038], ["O", "1a", 0.6825, 0.3824, 0.7226], ["O", "1a", 0.7705, 0.8525, 0.3133], ["O", "1a", 0.7673, 0.8719, 0.7204], ["O", "1a", 0.8966, 0.6132, 0.0198]], "relaxed_in": "r²SCAN+U (U = 3 eV on W)", "starting_structure": "a calculated one from the Materials Project"}, "values": {"magnetic_order": "antiferromagnetic", "kind_of_order_is_decided_in_this_method": true, "net_moment_μB_per_formula_unit": 0.0, "site_moments_μB": {"W1": [0.05, -0.05], "W2": [0.34, -0.34], "W3": [0.06, -0.06], "W4": [0.39, -0.39], "O1": [0.05, -0.05], "O6": [0.04, -0.04], "O9": [0.05, -0.05], "O11": [0.05, -0.05]}, "with_spin_orbit": {"sizes_of_spin_moments_μB": {"W": {"from": 0.05, "to": 0.38}}}, "without_it_on_the_same_k_points": {"sizes_of_spin_moments_μB": {"W": {"from": 0.05, "to": 0.39}}}, "list_of_orders": [{"order": "the ground state's order (spins opposed in none of the W2–W4 pairs at 3.65 Å, all at 3.70 Å, none at 3.79 Å, all at 3.81 Å and all of the W2–W2 pairs at 7.44 Å)", "energy_meV_per_magnetic_atom": -5.6}, {"order": "spins opposed in none of the W2–W4 pairs at 3.65 Å, none at 3.70 Å, none at 3.79 Å, none at 3.81 Å and all of the W2–W2 pairs at 7.44 Å", "energy_meV_per_magnetic_atom": -5.0}, {"order": "spins opposed in none of the W2–W4 pairs at 3.65 Å, all at 3.70 Å, none at 3.79 Å, all at 3.81 Å and none of the W2–W2 pairs at 7.44 Å", "energy_meV_per_magnetic_atom": -1.9}, {"order": "parallel spins", "energy_meV_per_magnetic_atom": 0}, {"order": "spins opposed in all of the W2–W4 pairs at 3.65 Å, all at 3.70 Å, all at 3.79 Å, all at 3.81 Å and all of the W2–W2 pairs at 7.44 Å", "energy_meV_per_magnetic_atom": 35}]}, "ground_state": {"method": "r²SCAN+U", "program": "dft", "energy_above_hull_meV_per_atom": 79}, "notes_on_the_results": {"notes": ["By their coarse meshes of k-points, the list's energies can be several meV off.", "One compound that might be among its lowest competing phases, W₈O₂₁ (from the Materials Project, space group Pbam, with 116 atoms in its primitive cell), went uncalculated, so the energy above the hull may be too low.", "Spins are parallel out to 3.65 Å, and opposed in all of the W2–W4 pairs at 3.70 Å and in none at 3.78 Å. The spins form (101) layers 2.1 Å apart, two up and two down. The pairs that O bridges at over 140° are W–O–W at 3.65 Å (149°) and 3.78 Å (156°), all parallel; and W–O–W at 3.81 Å (154°), all opposed.", "This is the lowest state found from 17 collinear starts. The list's distances and energies, per magnetic atom, are from rougher runs with fewer k-points, on the structure relaxed from parallel spins. With the two compared states relaxed and with the full k-points, this state lies 7.2 meV per magnetic atom below parallel spins. In rougher runs, whose k-points may differ, another magnetic order has nearly the lowest one's energy, and a gap in r²SCAN+U that is about 0.3 eV narrower. The list leaves out further states, from +3.5 up. The atoms that count as magnetic here are half of the W.", "The electrons with a U may settle in several states, and this is the lowest that a search found in this cell.", "The ground state's band edges weren't searched for again with spin–orbit coupling, so its gap with that may be too wide."]}}